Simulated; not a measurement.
{"material": "amorphous Zr₅₄Al₄₆ oxynitride with 31% N", "family": "amorphous high-κ oxides", "design": {"base": "Zr", "second": "Al", "second_percent": 46, "third": null, "third_percent": 0, "fourth": null, "fourth_percent": 0, "nitrogen": 31}, "nominal_atomic_percent": {"Al": 18.16, "N": 18.76, "O": 41.75, "Zr": 21.32}, "method": "One cell of this glass, which learned potentials quenched from the melt and DFT then relaxed. One cell's values scatter about the glass's. Springs kept the hot anions from pairing. So fast a quench leaves more disorder than a real glass has, and the composition may really crystallise or unmix. VASP then calculated the cells in r²SCAN+rVV10 at one k-point, without spin. A cell counts as relaxed if no force is over 0.15 eV/Å. A learned potential proposes how the ions follow a strain or a field, and directions in which it slides are pinned. That can leave one cell's modulus a fifth too high. The moduli are Voigt's averages, an upper bound. Neighbours are counted within 1.32 times the cation's usual distance to its three nearest anions, and their means are over the cations. The mean bond length averages each kind of bond's median. The formation energy is from the elements' crystals and molecules, whose runs had their own cutoff and k-meshes, with no correction. The electrons' responses are plain r²SCAN's. The spectrum is of independent electrons on a finer mesh, with the empty bands raised by HSE06's shift. Tauc's line is fitted where α is 30,000 to 200,000 per cm, and no gap is given where it ends well below the cells' lowest transitions. The index is at 633 nm, from ε∞ in a finite field, with that spectrum's dispersion.", "check_against_measurements": {"summary": "Against measurements on dense films and bulk glasses of oxides and oxynitrides, this method's mean error, and its root-mean-square error in a change, were: density 1% low and 5% (45 cases); Young's modulus 18% low and 21% (29 cases); index 1% high and 3% (34 cases); dielectric constant κ 3% low and 37% (76 cases); Tauc gap 13% low and 23% (31 cases, and 1 with no value). Over amorphous materials of all sorts, they were 1% high and 2% for 50 bond lengths, and 1% high and 13% for 53 coordination numbers. No formation energy or thermal conductivity was compared.", "properties": {"density": {"bar": "met", "least_change_taken_as_resolved": "12%"}, "Young's modulus": {"bar": "missed, with an error in a change of 21% (23% among films), against a bar of 11% and 64% for predicting no change", "least_change_taken_as_resolved": "26%"}, "refractive index": {"bar": "missed, with an error in a change of 4.1% among films, against a bar of 3.5% and 19% for predicting no change", "least_change_taken_as_resolved": "7%"}, "dielectric constant κ": {"bar": "missed, with an error in a change of 37% (45% among films), against a bar of 15% and 90% for predicting no change", "least_change_taken_as_resolved": "57%"}, "Tauc gap": {"bar": "missed, with an error in a change of 23%, against a bar of 9% and 39% for predicting no change", "least_change_taken_as_resolved": "26%"}, "mean bond length": {"bar": "missed, with an error in a change of 2.7% among films, against a bar of 2% and 22% for predicting no change", "least_change_taken_as_resolved": "4%"}, "mean coordination number": {"bar": "missed, with an error in a change of 13% (15% among films), against a bar of 10% and 69% for predicting no change", "least_change_taken_as_resolved": "17%"}}}, "known_limit": "In the comparison with measurements, five of nine films with much La or Zr had a calculated κ of 1.6 to 1.8 times the measured one, though two of LaLuO₃ had a third too little. So a rise in κ that comes from adding either may not be real.", "atoms_in_the_cell": {"Al": 19, "N": 19, "O": 42, "Zr": 21}, "density_g_per_cm3": 4.636, "youngs_modulus_gpa": 171.77, "mean_coordination": 5.35, "mean_bond_length_angstrom": 2.031, "formation_energy_ev_per_atom": -2.788, "static_dielectric_constant": 18.216, "refractive_index": 2.207, "tauc_gap_ev": 3.75, "bulk_modulus_gpa": 142.29, "shear_modulus_gpa": 66.126, "electronic_dielectric_constant": 4.644, "hse06_gap_between_levels_at_gamma_ev": 3.879, "failures": [], "structure_from_the_learned_potential": {"cubic_cell_side_angstrom": 10.65, "positions_angstrom": {"Al": [[3.237, 1.3, 10.35], [6.072, 3.731, 3.366], [3.129, 4.048, 9.009], [1.41, 8.707, 2.224], [8.497, 1.76, 4.147], [1.181, 1.748, 7.63], [1.274, 1.936, 4.509], [4.584, 8.163, 5.744], [4.708, 3.526, 0.492], [7.825, 4.434, 5.843], [1.834, 5.041, 3.582], [4.735, 9.236, 0.931], [8.583, 2.183, 7.216], [7.119, 10.507, 9.067], [1.761, 4.486, 6.741], [1.603, 9.449, 5.397], [3.241, 2.481, 2.936], [4.006, 7.27, 2.98], [3.723, 10.187, 3.397]], "N": [[6.338, 2.331, 0.221], [1.176, 0.048, 6.729], [1.601, 3.283, 3.133], [2.892, 1.044, 4.059], [7.526, 2.66, 2.824], [0.562, 2.273, 0.192], [6.54, 9.784, 0.077], [0.566, 8.913, 3.926], [0.681, 7.338, 1.221], [8.821, 8.594, 6.117], [3.343, 5.283, 7.66], [8.935, 10.13, 9.349], [7.891, 10.496, 3.729], [5.703, 4.554, 1.747], [9.807, 4.373, 1.345], [7.981, 6.277, 0.794], [5.666, 7.7, 2.237], [10.302, 1.392, 3.824], [3.22, 8.807, 2.243]], "O": [[8.382, 3.582, 9.755], [9.246, 7.465, 8.669], [0.885, 8.142, 6.557], [8.548, 5.977, 6.171], [4.109, 2.611, 9.446], [3.813, 0.514, 7.442], [2.549, 4.94, 5.193], [7.116, 1.352, 8.101], [5.179, 10.544, 2.353], [3.651, 2.184, 1.247], [1.58, 3.462, 8.373], [3.175, 4.624, 0.04], [3.406, 9.321, 5.015], [4.024, 8.415, 7.408], [8.631, 7.017, 3.716], [0.284, 5.86, 3.792], [6.748, 9.38, 7.692], [9.106, 0.889, 1.271], [0.412, 5.638, 6.892], [1.852, 0.924, 9.206], [4.913, 3.232, 6.857], [8.899, 0.595, 6.416], [4.248, 6.813, 4.664], [5.886, 0.97, 5.302], [5.499, 4.843, 9.668], [5.691, 6.492, 6.849], [2.897, 5.969, 2.459], [7.6, 3.78, 7.448], [0.705, 10.152, 1.395], [1.624, 2.692, 6.102], [6.599, 7.276, 9.289], [8.654, 2.923, 5.479], [6.449, 4.692, 4.807], [8.766, 8.712, 1.73], [3.707, 10.234, 10.311], [2.449, 7.525, 9.175], [4.288, 7.409, 0.012], [0.775, 5.563, 9.789], [10.112, 2.136, 8.166], [0.7, 9.269, 9.025], [4.465, 3.27, 3.996], [6.164, 8.623, 5.084]], "Zr": [[7.574, 7.391, 7.346], [7.243, 8.399, 3.283], [10.557, 2.65, 2.044], [4.162, 1.594, 5.886], [10.581, 0.312, 10.365], [4.479, 6.795, 8.583], [8.147, 8.334, 10.431], [10.12, 7.082, 5.273], [2.673, 9.735, 8.414], [0.598, 7.023, 8.413], [2.311, 6.469, 0.417], [10.004, 9.763, 7.403], [5.968, 6.312, 0.699], [4.536, 5.001, 5.791], [10.417, 3.73, 9.747], [7.755, 3.928, 0.999], [6.921, 0.829, 1.528], [9.849, 10.209, 2.943], [9.72, 6.383, 2.014], [6.271, 3.105, 8.815], [7.208, 10.249, 5.867]]}}, "structure_relaxed_by_dft": {"cubic_cell_side_angstrom": 10.644, "positions_angstrom": {"Al": [[3.232, 1.301, 10.334], [6.058, 3.722, 3.363], [3.113, 4.045, 9.008], [1.415, 8.707, 2.218], [8.477, 1.752, 4.12], [1.177, 1.749, 7.623], [1.268, 1.944, 4.503], [4.586, 8.173, 5.738], [4.69, 3.52, 0.491], [7.807, 4.425, 5.841], [1.854, 5.054, 3.584], [4.728, 9.223, 0.918], [8.559, 2.182, 7.201], [7.112, 10.496, 9.053], [1.765, 4.494, 6.745], [1.607, 9.441, 5.389], [3.236, 2.478, 2.931], [4.011, 7.281, 2.992], [3.723, 10.194, 3.387]], "N": [[6.316, 2.332, 0.208], [1.184, 0.045, 6.732], [1.608, 3.3, 3.134], [2.865, 1.043, 4.04], [7.502, 2.655, 2.817], [0.535, 2.294, 0.173], [6.545, 9.776, 0.077], [0.579, 8.91, 3.914], [0.692, 7.342, 1.204], [8.842, 8.574, 6.116], [3.338, 5.277, 7.659], [8.928, 10.139, 9.331], [7.885, 10.484, 3.725], [5.692, 4.539, 1.739], [9.793, 4.39, 1.332], [7.972, 6.271, 0.809], [5.668, 7.71, 2.253], [10.293, 1.41, 3.81], [3.226, 8.807, 2.236]], "O": [[8.357, 3.578, 9.747], [9.254, 7.479, 8.682], [0.91, 8.135, 6.545], [8.542, 5.955, 6.193], [4.096, 2.613, 9.437], [3.827, 0.514, 7.462], [2.55, 4.947, 5.196], [7.088, 1.342, 8.082], [5.159, 10.567, 2.33], [3.62, 2.181, 1.236], [1.575, 3.458, 8.361], [3.162, 4.614, 0.044], [3.414, 9.327, 5.003], [4.035, 8.399, 7.399], [8.627, 6.969, 3.744], [0.299, 5.857, 3.781], [6.762, 9.362, 7.686], [9.095, 0.87, 1.263], [0.405, 5.636, 6.893], [1.844, 0.933, 9.204], [4.902, 3.218, 6.845], [8.883, 0.59, 6.412], [4.242, 6.818, 4.673], [5.825, 0.925, 5.276], [5.483, 4.85, 9.662], [5.693, 6.47, 6.859], [2.912, 5.977, 2.459], [7.584, 3.773, 7.441], [0.72, 10.148, 1.392], [1.652, 2.687, 6.095], [6.627, 7.259, 9.294], [8.616, 2.904, 5.463], [6.439, 4.69, 4.799], [8.782, 8.654, 1.75], [3.696, 10.226, 10.305], [2.473, 7.526, 9.166], [4.315, 7.43, 0.015], [0.797, 5.564, 9.775], [10.098, 2.152, 8.134], [0.707, 9.255, 9.035], [4.454, 3.266, 3.99], [6.195, 8.584, 5.111]], "Zr": [[7.563, 7.377, 7.347], [7.26, 8.368, 3.298], [10.58, 2.689, 2.034], [4.119, 1.593, 5.881], [10.571, 0.307, 10.361], [4.488, 6.774, 8.587], [8.147, 8.317, 10.424], [10.123, 7.043, 5.298], [2.687, 9.726, 8.415], [0.612, 7.039, 8.415], [2.323, 6.472, 0.42], [10.0, 9.757, 7.4], [5.963, 6.303, 0.727], [4.534, 5.002, 5.792], [10.399, 3.743, 9.709], [7.741, 3.923, 0.992], [6.892, 0.826, 1.514], [9.859, 10.219, 2.947], [9.725, 6.408, 2.037], [6.248, 3.104, 8.804], [7.189, 10.257, 5.869]]}}, "run_times": ["melt and quench on the learned potential PET-MAD-S 1.6 (with VASP's single points, to correct its pressure), 6 runs (99 to 101 atoms): 2,784 to 6,536 s each on 4 vCPUs (AMD EPYC, Intel Xeon).", "r²SCAN+rVV10 relaxation in VASP, 6 runs (99 to 101 atoms): 283 to 1,797 s each on 16 vCPUs (AMD EPYC, Intel Xeon).", "r²SCAN response to a field in VASP, 4 runs (99 to 101 atoms): 1,095 to 2,064 s each on 16 vCPUs (AMD EPYC, Intel Xeon).", "r²SCAN+rVV10 force constants in VASP, 4 runs (99 to 101 atoms): 566 to 785 s each on 16 vCPUs (AMD EPYC, Intel Xeon).", "r²SCAN+rVV10 elastic constants in VASP, 6 runs (99 to 101 atoms): 726 to 5,971 s each on 16 vCPUs (AMD EPYC, Intel Xeon).", "HSE06 levels in VASP, 4 runs (99 to 101 atoms): 184 to 281 s each on 16 vCPUs (AMD EPYC).", "r²SCAN optical spectrum in VASP, 4 runs (99 to 101 atoms): 606 to 861 s each on 16 vCPUs (AMD EPYC)."]}